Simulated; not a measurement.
{"formula": "Ag2SiP2", "space_group": "I-42d", "property": "Seebeck coefficient against doping and temperature", "of": {"carriers": "electrons"}, "method": {"name": "Boltzmann equation at a constant relaxation time, on r²SCAN's bands with spin–orbit coupling", "program": "The DFT code and BoltzTraP2 26.3.1", "known_error": "In our tests on 18 doped crystals with gaps under 1 eV in r²SCAN, it missed 76 measured coefficients by 24 μV/K in the median, and nine in ten by under 100."}, "notes": ["BoltzTraP2 interpolated the bands from 119 k-points that symmetry leaves distinct, and misses further points near the edges by about 1 meV.", "The undoped values hang on the gap, and the coefficient above all on the assumption that electrons and holes have the same relaxation time. At 300 K they hold only for a perfect crystal, since a real one's defects can outnumber so few carriers.", "Each mass is that of one parabolic band with as many electrons and the same conductivity or Seebeck coefficient. Those are of the electrons alone, and count the undoped crystal's own among them.", "The values without an axis are for grains of all orientations side by side.", "While one sign of carrier conducts, the coefficient depends on how the relaxation time changes with energy, and not on its length. The second set of values has scattering in proportion to the density of states, which in doped crystals missed measurements by more, nearly always falling short, and sometimes had the wrong sign.", "The highest power factor is sought among the dopings of 10¹⁷ to 10²¹ per cm³ that give the coefficient the carriers' own sign, and leave the Fermi level within 0.5 eV of the gap.", "Doping only moves the Fermi level in the static crystal's bands, which is crude at 10²¹ per cm³. Phonon drag and polarons are left out, and whether the crystal can be so doped or so heated isn't calculated."], "caution": "Some of these results are doubtful; see the notes after them.", "structure": {"cell": {"a": 6.562, "c": 8.524}, "sites": [["Ag", "8d", 0.4483, 0.25, 0.125], ["Si", "4a", 0, 0, 0], ["P", "8d", 0.8302, 0.25, 0.125]], "relaxed_in": "r²SCAN", "starting_structure": "a calculated one from the Materials Project"}, "values": {"net_doping_per_cm3": [1e+18, 1e+19, 1e+20, 1e+21], "seebeck_coefficient_microvolt_per_K": {"300 K": [-353, -164, -38, null], "600 K": [-324, -234, -74, null], "900 K": [-138, -247, -106, null]}, "seebeck_coefficient_with_scattering_by_density_of_states_microvolt_per_K": {"300 K": [-317, -138, -23, null], "600 K": [-292, -203, -48, null], "900 K": [-152, -217, -72, null]}, "seebeck_coefficient_by_axis_microvolt_per_K": {"a": {"300 K": [-353, -163, -37, null], "600 K": [-362, -233, -72, null], "900 K": [-216, -256, -103, null]}, "c": {"300 K": [-349, -166, -46, null], "600 K": [-99, -241, -87, null], "900 K": [134, -182, -122, null]}}, "conductivity_over_relaxation_time_1e18_per_ohm_m_s": {"300 K": [0.14, 1.3, 12, null], "600 K": [0.17, 1.3, 12, null], "900 K": [0.57, 1.3, 11, null]}, "conductivity_over_relaxation_time_by_axis_1e18_per_ohm_m_s": {"a": {"300 K": [0.18, 1.8, 15, null], "600 K": [0.22, 1.7, 15, null], "900 K": [0.66, 1.8, 15, null]}, "c": {"300 K": [0.042, 0.41, 4.3, null], "600 K": [0.073, 0.42, 4.3, null], "900 K": [0.38, 0.52, 4.3, null]}}, "undoped_seebeck_coefficient_microvolt_per_K": {"300 K": -132, "600 K": -97, "900 K": -88}, "undoped_seebeck_coefficient_with_scattering_by_density_of_states_microvolt_per_K": {"300 K": -27, "600 K": -84, "900 K": -114}, "undoped_seebeck_coefficient_by_axis_microvolt_per_K": {"a": {"300 K": -359, "600 K": -224, "900 K": -179}, "c": {"300 K": 440, "600 K": 253, "900 K": 184}}, "undoped_conductivity_over_relaxation_time_1e18_per_ohm_m_s": {"300 K": 0.0013, "600 K": 0.1, "900 K": 0.54}, "undoped_conductivity_over_relaxation_time_by_axis_1e18_per_ohm_m_s": {"a": {"300 K": 0.0014, "600 K": 0.11, "900 K": 0.6}, "c": {"300 K": 0.0011, "600 K": 0.08, "900 K": 0.41}}, "undoped_carriers_of_each_sign_per_cm3": {"300 K": 5600000000000000.0, "600 K": 4.6e+17, "900 K": 2.7e+18}, "fermi_level_above_the_conduction_band_bottom_eV": {"300 K": [-0.04, 0.03, 0.24, null], "600 K": [-0.13, -0.01, 0.23, null], "900 K": [-0.16, -0.06, 0.21, null]}, "conductivity_mass_in_electron_masses": {"300 K": [0.21, 0.21, 0.24, null], "600 K": [0.22, 0.22, 0.25, null], "900 K": [0.23, 0.23, 0.25, null]}, "seebeck_mass_in_electron_masses": {"300 K": [0.33, 0.32, 0.27, null], "600 K": [0.31, 0.3, 0.28, null], "900 K": [0.29, 0.29, 0.28, null]}, "highest_power_factor_over_relaxation_time_1e10_W_per_m_K2_s": {"300 K": 3.6, "600 K": 8.3, "900 K": 14}, "doping_at_that_power_factor_per_cm3": {"300 K": 1e+19, "600 K": 3e+19, "900 K": 5e+19}, "seebeck_coefficient_at_that_power_factor_microvolt_per_K": {"300 K": -155, "600 K": -154, "900 K": -149}, "gap_of_these_bands_eV": 0.35}, "ground_state": {"method": "r²SCAN", "program": "dft", "energy_above_hull_meV_per_atom": 0, "magnetic_order": "none"}, "notes_on_the_results": {"notes": ["The undoped crystal's own electrons and holes change the coefficient by 10 μV/K or more up to 10¹⁸ per cm³ at 600 K and up to 10¹⁹ at 900 K, and the second set's often at heavier doping and lower temperature too. Those values hang on the gap, and on giving electrons and holes the same relaxation time. r²SCAN usually makes a gap too narrow. HSE06 gives these bands a gap of 0.62 eV.", "The bands have a gap of 0.35 eV, against a gap of 0.36 eV without spin–orbit coupling.", "Within 0.3 eV of their bottom, the conduction bands have minima at a point near k = (0, 0, 0.12) (2 valleys). Here k is in the reciprocal axes of the conventional cell. Valleys with a barrier of under 15 meV between them count as one.", "A null Seebeck coefficient at one doping is where the Fermi level would lie over 0.5 eV beyond the gap, which wasn't calculated.", "The remaining notes are on the crystal's structure and ground state.", "In r²SCAN, a gap as narrow as this crystal's is often half the real one, or less."]}, "run_times": {"this_property": ["r²SCAN+SOC single point with band energies, 4 runs (10 atoms, 5×5×5 k-mesh): from 8 s (bands at 27 k-points) to 15 s (bands at 35 k-points) on 16 vCPUs (AMD EPYC), summing to 51 s.", "BoltzTraP2, band interpolation and Boltzmann transport (10 atoms, 12 bands, 119 irreducible k-points): 8 s on 4 vCPUs (AMD EPYC).", "BoltzTraP2, band interpolation and search for valleys (10 atoms, 12 bands, 119 irreducible k-points): 7 s on 4 vCPUs (AMD EPYC).", "Together these used 15 vCPU-minutes."]}}